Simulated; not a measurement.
{"formula": "TiSnO4", "space_group": "I4_1md", "property": "point defect", "of": {"defect": "interstitial O"}, "method": {"name": "HSE06 supercell at one k-point, with the atoms held where r²SCAN left them after a search in PBEsol, and corrected for its size", "program": "VASP 6.6.1, with our DFT code for the band gap and the permittivities, and pydefect 0.10.1 for the correction", "known_error": "This sort of defect wasn't checked systematically, but donors' levels deeper than 0.1 eV were 0.3 eV from measured ones on average, and anion vacancies' 0.5 eV."}, "notes": ["Charges from 0 to −2 were calculated, in a supercell of 96 atoms whose images lie 11.2 Å apart. There, at one mean-value k-point, away from Γ, VASP relaxed nine defect structures with PBEsol, and then, with r²SCAN, the best at each charge that the defect held. A relaxation stops, often at its first step in the second functional, once it is predicted to gain under 4 meV more in the first or 8 meV in the second, and that gain is counted. One that runs out of steps may have up to 50 meV left. The size correction (after Kumagai and Oba) uses a static permittivity of 26 to 137 by axis.", "VASP then ran HSE06 on four of the defect's structures and on the perfect cell, with the atoms held. Those are the states that were stable in r²SCAN or might become so, and the hybrid hasn't tested any other charge. The valence-band top is the perfect cell's highest level, moved by r²SCAN's step from its k-point to the true top, and the gap of 3.4 eV is HSE06's by our DFT code. These values leave out spin–orbit coupling, which hardly changes the ground state's gap.", "Only its likeliest places were calculated, so a lower one may have been missed. Only the nearest neighbours are listed, so longer bonds may be left out.", "In such a compound of Ti, HSE06's gap may be too wide as well as too narrow, and the levels' depths err with it.", "The remaining notes are on the crystal's structure and ground state.", "The gap in r²SCAN is typically 20 to 30% too narrow, by our tests."], "caution": "Some of these results are doubtful; see the notes after them.", "values": {"host_band_gap_eV": 3.44, "stable_charges": [0, -2], "further_charges_may_be_stable": true, "transition_levels": [{"charges": "0/-2", "above_valence_band_eV": 2.45, "below_conduction_band_eV": 0.98}]}, "structure": {"cell": {"a": 6.618, "c": 6.177}, "sites": [["Ti", "4a", 0, 0, 0], ["Sn", "4a", 0, 0, 0.4978], ["O", "8b", 0, 0.1932, 0.7589], ["O", "8b", 0, 0.1965, 0.2363]], "relaxed_in": "r²SCAN", "starting_structure": "a calculated one from the Alexandria database"}, "ground_state": {"method": "r²SCAN", "program": "our DFT code", "energy_above_hull_meV_per_atom": 49, "magnetic_order": "none"}, "notes_on_the_results": {"notes": ["As the Fermi level rises through the gap, the defect's charge goes from 0 to −2. (0/−2) lies 2.45 eV above the valence-band top and 0.98 eV below the conduction-band bottom. It takes more than one electron at once (negative U), and there the charge −1 lies 0.38 eV higher. No positive state was found to be stable in the gap.", "Counting from the valence-band top, the study from r²SCAN's energies, in the same gap, has (0/−2) at 2.30 eV.", "At a charge of −2, it has 2 Ti at 1.92 to 1.96 Å, 2 O at 2.20 to 2.27 Å and 1 Sn at 2.31 Å, and one O atom has moved 0.9 Å away from it. At a charge of 0, it has 1 O at 1.48 Å.", "At a charge of 0, HSE06 leaves a force of 1.3 eV/Å, net of any in the perfect cell, on an atom, so that state might gain up to some tenths of an eV by relaxing.", "No run was made at a positive charge, since the search stops where PBEsol shows no level of the defect's own for more holes, so such a state isn't ruled out.", "The remaining notes are on the crystal's structure and ground state.", "Another structure of this formula, one from the Materials Project in space group Cmmm, lies 24 meV per atom below the crystal."]}, "run_times": {"this_property": ["Our DFT code, r²SCAN single point (12 atoms, 4×4×4 k-mesh): 8 s on 4 vCPUs (AMD EPYC).", "Our DFT code, HSE06 single point (12 atoms, 4×4×4 k-mesh): 14 s on 16 vCPUs (AMD EPYC).", "Our DFT code, r²SCAN single point with band energies (12 atoms, 5×5×5 k-mesh, bands at 4 k-points): 9 s on 4 vCPUs (AMD EPYC).", "Our DFT code, r²SCAN DFPT Γ-point phonons, permittivity and Born charges with their ground state (12 atoms, 5×5×5 k-mesh, further k-points of its own for the field's response): 26 s on 16 vCPUs (AMD EPYC).", "Our DFT code, r²SCAN DFPT Γ-point phonons with their ground state (12 atoms, 8×8×8 k-mesh): 53 s on 16 vCPUs (AMD EPYC).", "pydefect, finite-size charge corrections, 16 runs: 2 to 6 s each on 4 vCPUs, summing to 48 s.", "Its runs, timed or not, include those on the perfect crystal, and the semilocal search for the defect's structures."]}}